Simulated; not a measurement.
{"series": "SiCl2OCH(CH3)2*, on the clean faces of conductors", "what_changes": "the face", "about": "These values are gathered from the members' own records, and the series may have further members that aren't given here. A pair of members is compared in the methods that have both. The methods disagree on it if two put it in opposite orders, each by more than any stated margin, and it's otherwise too close to tell if one is within that margin. Signs are counted likewise. A percentage is null where the mean size is within the margin. Agreement between methods doesn't show that they're right.", "quantities": [{"quantity": "the energy of 3 CH4(g) + H2O(g) + SiH4(g) + 2 HCl(g) → SiCl2OCH(CH3)2* + 6.5 H2(g), in eV", "methods_and_checks": ["Plane-wave PAW DFT. rev-vdW-DF2 made the structures and vibrations, from starts that learned potentials proposed, and r²SCAN+rVV10, optB88-vdW and RPBE are single points on those structures. optB88-vdW is close kin to rev-vdW-DF2, so their agreement shows little, and RPBE has no dispersion, so it binds large fragments too weakly. A star marks what is adsorbed. Each fragment is alone in its cell on a clean face, where a film that grows is crowded and rough. Energies are electronic, with no zero-point energy unless they say so. Against 9 binding energies of H, O and small molecules on Ru, Rh and Ir, derived from measurements, the mean absolute error was 0.33 eV (29% of the mean size) in rev-vdW-DF2, 0.49 (43%) in r²SCAN+rVV10, 0.33 (29%) in optB88-vdW and 0.29 (25%) in RPBE. In rev-vdW-DF2, all of them were too strong. RPBE's error is mostly that of NH₃ and two alkanes, which it binds too weakly or not at all. In rev-vdW-DF2, 7 differences between them of over 0.2 eV (0.61 on average) were 25% off, and 100% had the right sign. So rev-vdW-DF2 missed our pass mark (0.2 eV and 25%, with differences under 50% off and 85% right in sign). Trends between faces are barely tested. No measured case had a halogen, a precursor or a large ligand, or was on Mo or a compound."], "members": [{"member": "C49-TiSi₂(021)", "rev-vdW-DF2": -1.49, "r²SCAN+rVV10": -1.44, "optB88-vdW": -1.71, "RPBE": 0.61}, {"member": "C54-TiSi₂(111)", "rev-vdW-DF2": -1.61, "r²SCAN+rVV10": -1.41, "optB88-vdW": -1.77, "RPBE": 0.45}, {"member": "C54-TiSi₂(131)", "note": "In DFT 1 of its 5 starts didn't stay whole, and the lowest of those became SiClOCH(CH3)2* + Cl*, so this minimum may be a high and short-lived one, whose energy is no guide to how strongly the face binds it.", "rev-vdW-DF2": -2.84, "r²SCAN+rVV10": -2.65, "optB88-vdW": -3.02, "RPBE": -0.53}, {"member": "Ti₅Si₃(0001)", "note": "It has no spin in r²SCAN+rVV10, which would make the slab a stronger magnet. Its energy includes rev-vdW-DF2's change with spin less the clean slab's, of -0.01 eV. It had the program's warning on its electronic state: unconfirmed state.", "rev-vdW-DF2": -3.31, "r²SCAN+rVV10": -3.29, "optB88-vdW": -3.44, "RPBE": -0.91}], "agreement": {"margin": 0.05, "all methods but RPBE": {"on_each_member's_sign": {"agree": 4, "disagree": 0}, "on_each_pair's_order": {"agree": 5, "disagree": 0, "too_close_to_tell": 1}}, "all methods": {"on_each_member's_sign": {"agree": 2, "disagree": 2}, "on_each_pair's_order": {"agree": 5, "disagree": 0, "too_close_to_tell": 1}}, "r²SCAN+rVV10 against rev-vdW-DF2": {"on_each_member's_sign": {"agree": 4, "disagree": 0}, "on_each_pair's_order": {"agree": 5, "disagree": 0, "too_close_to_tell": 1}, "mean_difference": 0.115, "mean_absolute_difference_as_percent_of_the_mean_size": 5.0, "mean_absolute_difference_in_changes_between_members_as_percent_of_their_mean_size": 10.2}, "optB88-vdW against rev-vdW-DF2": {"on_each_member's_sign": {"agree": 4, "disagree": 0}, "on_each_pair's_order": {"agree": 6, "disagree": 0}, "mean_difference": -0.172, "mean_absolute_difference_as_percent_of_the_mean_size": 7.5, "mean_absolute_difference_in_changes_between_members_as_percent_of_their_mean_size": 4.3}, "RPBE against rev-vdW-DF2": {"on_each_member's_sign": {"agree": 2, "disagree": 2}, "on_each_pair's_order": {"agree": 6, "disagree": 0}, "mean_difference": 2.22, "mean_absolute_difference_as_percent_of_the_mean_size": 95.9, "mean_absolute_difference_in_changes_between_members_as_percent_of_their_mean_size": 18.4}}}]}